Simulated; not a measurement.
{"formula": "Sr5IrAg", "space_group": "C2/c", "property": "plasma frequency and Fermi velocity", "method": {"name": "r²SCAN", "program": "The DFT code and BoltzTraP2 26.3.1", "known_error": "In our tests on 28 metals, its plasma frequencies missed the measured ones by 13% in the median and were mostly too high, most of all in the magnets Fe and FeSn, at 1.7 and 2.6 times the measured."}, "notes": ["BoltzTraP2 interpolated the bands from 5762 irreducible k-points. The sums over the Fermi surface are at 300 K, without spin–orbit coupling. The plasma frequency is Drude's, unscreened. All electrons are taken to have one mean free path λ, which isn't calculated. Correlations that make electrons heavier are left out."], "values": {"plasma_frequency_eV": 1.72, "rms_fermi_velocity_1e5_m_per_s": 2.91, "resistivity_times_mean_free_path_1e-16_ohm_m2": 53.7, "lowest_plasma_frequency_eV": 1.53, "highest_plasma_frequency_eV": 1.91, "resistivity_times_mean_free_path_along_best_axis_1e-16_ohm_m2": 44.6, "resistivity_times_mean_free_path_along_worst_axis_1e-16_ohm_m2": 66.1}, "structure": {"cell": {"a": 13.146, "b": 9.286, "c": 11.062, "beta": 113.62}, "sites": [["Sr", "4e", 0, 0.0897, 0.25], ["Sr", "8f", 0.0489, 0.2994, 0.966], ["Sr", "8f", 0.2359, 0.0693, 0.6379], ["Ir", "4a", 0, 0, 0], ["Ag", "4e", 0, 0.4391, 0.25]], "relaxed_in": "r²SCAN", "starting_structure": "a calculated one from the Alexandria database"}, "ground_state": {"method": "r²SCAN", "program": "dft", "energy_above_hull_meV_per_atom": 78, "magnetic_order": "none"}, "notes_on_the_results": {"notes": ["The plasma frequency is 1.91 eV at 4° from c, 1.71 at 4° from the normal to the bc plane and 1.53 along b, with a root mean square of 1.72. On their own k-mesh, these sums have 0.59 states per eV and atom at the Fermi level.", "The resistivity times λ is 44.6 × 10⁻¹⁶ Ω m² at 6° from c, 54.7 at 6° from the normal to the bc plane and 66.1 along b, with a harmonic mean of 53.7."]}, "run_times": {"this_property": ["r²SCAN single point with band energies, 16 runs (14 atoms, 75 k-points): from 23 s (bands at 44 k-points) to 1.9 min (bands at 1,153 k-points) on 16 vCPUs, summing to 18 min.", "BoltzTraP2, band interpolation and Boltzmann transport, 5 runs (14 atoms): from 2 s (7 bands, 44 irreducible k-points) to 15 s (8 bands, 1,970 irreducible k-points) on 4 vCPUs, summing to 26 s.", "BoltzTraP2, band interpolation and Boltzmann transport (14 atoms, 8 bands, 5,762 irreducible k-points): 81 s on 32 vCPUs (Intel Xeon).", "Together these used 5.5 vCPU-hours."]}}